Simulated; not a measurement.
{"material": "Hf2Pd", "space_group": "Fd-3m (227)", "method": "Plane-wave PAW DFT in our DFT code, on a perfect, fully ordered crystal, which may really be disordered, or stable only at another pressure or temperature. The main method, r²SCAN, relaxed it at 0 K within its space group, and searched its primitive cell for a lower electronic or magnetic state. Its Fermi surface is in r²SCAN, PBEsol, LAK (the meta-GGA of Lebeda, Aschebrock and Kümmel), HSE06 and r²SCAN with spin–orbit coupling, all from that structure and any moments, with no further search. Spin–orbit coupling is left out unless it's named. The interpolated bands were cut into sheets at a row of energies, for a thermal mean at 295 K, and Chambers's formula was summed over the electrons' semiclassical orbits on them, without magnetic breakdown. Except in any section on phonons, the scattering isn't calculated. Every state is assumed to have either the same mean free path λ or the same relaxation time, whose size then cancels from the weak-field Hall coefficient. In r²SCAN, PBEsol, LAK and r²SCAN with spin–orbit coupling the sheets are the program's coarser ones, since the run with the usual ones failed. The Hall tensors for assumed scattering in r²SCAN, PBEsol, LAK and r²SCAN with spin–orbit coupling, at 295 K, and any bands' parts of them, come instead from further runs, in which our own code summed the weak-field limit of Chambers's formula over the sheets' triangles, with no orbits. Those sheets were cut at the usual accuracy, though in PBEsol and r²SCAN with spin–orbit coupling without the program's optional refinement.", "definitions": "The Hall tensor R is that of E = (R B) × J, and is negative for electrons. Its mean is a third of its trace. The Hall density is 1/|eR|, from that mean, and counts the carriers only for a single round pocket. ρλ is the resistivity times an equal path, and its mean is that of the mean conductivity. The Hall mobility is the size of the mean R over the mean resistivity, so in an anisotropic metal it mixes directions. It's left out where the anisotropy is extreme, or puts it above the mobility for every choice of axes. The ballistic conductance is per area of the named plane. x lies along a, y in the plane of a and b, and z at right angles to both.", "tests": "Our tests, as shares of a Hall tensor's largest component (or of 0.5e-10 m³/C, if that is more), for assumed scattering: in the main method, finer meshes and sheets moved about 4,000 metals' tensors at 0 K by a median 0.3%, about one in 100 by over 10%, and the worst by 56%. Our own sum over the triangles stands in for the orbits where the usual sheets failed, where ρλ differs over tenfold between directions, or where the tensors at 0 and 295 K lie very far apart. In PBEsol, VASP with BoltzTraP2 repeated 131 cells of up to 8 atoms within a median 2.5% for equal paths and 5% for equal times, though a tenth were over about 20% off, and the worst 73%. The finer settings moved the mean transverse magnetoresistance at 100 T nm by a median 0.3% of itself and up to 20%, where it's over 0.001%. HSE06's k-mesh is twice as coarse as the others', and neither it nor the phonons' meshes were tested.", "lab_check": "Our Hall coefficients missed their lab check, which was fixed beforehand for equal paths. In 15 nonmagnetic compounds at room temperature, two of them silicides and none an aluminide, the main method's differed from the measured ones by a median 59%, with one sign wrong, and 5 of 14 elements' signs were wrong too. For equal times the compounds' differed by 57%, with no sign wrong. With the phonons' own scattering they differed by 39%, with no sign wrong, in the 14 that gave a value. Most of the measurements are of films or were read off figures, and three doubtful ones were left out. Other studies of three of our worst misses, which we looked for only afterwards, differ from those used by up to tenfold and lie nearer to ours, so these figures may overstate our errors up to twofold.", "series": ["The Hf–Pd system: Hall coefficients", "Crystals in Fd-3m with 8 Pd and 4+12 X in the primitive cell: Hall coefficients", "Crystals in Fd-3m with 4+12 Hf and 8 X in the primitive cell: Hall coefficients"], "doubts": ["Some of these results are doubtful; see the notes after them."], "with_the_phonons'_scattering": "Its phonons weren't calculated, so its stability is unchecked too.", "Hall_coefficient_at_295_K_for_assumed_scattering_1e-10_m3_C": {"r²SCAN": {"equal_mean_free_paths": 5.34, "equal_relaxation_times": 7.76}, "PBEsol": {"equal_mean_free_paths": 5.31, "equal_relaxation_times": 5.51}, "LAK": {"equal_mean_free_paths": 8.98, "equal_relaxation_times": 17.3}, "r²SCAN with spin–orbit coupling": {"equal_mean_free_paths": 5.62, "equal_relaxation_times": 8.6}}, "no_result": {"HSE06": "It has a gap, or at least no Fermi surface that could be resolved at 0 K."}, "its_mean_for_equal_paths": {"sign": "All 4 methods with a value have it positive, though they share that assumption.", "range_across_methods_1e-10_m3_C": 3.67, "as_percent_of_their_mean_size": 58.0}, "from_that_mean": {"r²SCAN": {"sign": "as of holes", "Hall_density_1e22_per_cm3": 1.17, "Hall_density_per_atom": 0.233, "Hall_mobility_for_each_nm_of_path_cm2_V_s": 2.33}, "PBEsol": {"sign": "as of holes", "Hall_density_1e22_per_cm3": 1.18, "Hall_density_per_atom": 0.234, "Hall_mobility_for_each_nm_of_path_cm2_V_s": 3.11}, "LAK": {"sign": "as of holes", "Hall_density_1e22_per_cm3": 0.695, "Hall_density_per_atom": 0.138, "Hall_mobility_for_each_nm_of_path_cm2_V_s": 2.24}, "r²SCAN with spin–orbit coupling": {"sign": "as of holes", "Hall_density_1e22_per_cm3": 1.11, "Hall_density_per_atom": 0.221, "Hall_mobility_for_each_nm_of_path_cm2_V_s": 2.05}}, "by_band_in_r²SCAN_for_equal_paths": {"about": "The bands near the Fermi level, upwards in energy, but for those with next to no part. Two that a screw axis sticks together on a face of the zone count as one.", "bands": [{"percent_of_the_conductivity": 1.3, "part_of_the_mean_Hall_coefficient_1e-10_m3_C": 0.487}, {"percent_of_the_conductivity": 2.1, "part_of_the_mean_Hall_coefficient_1e-10_m3_C": 0.659}, {"percent_of_the_conductivity": 2.5, "part_of_the_mean_Hall_coefficient_1e-10_m3_C": 0.725}, {"percent_of_the_conductivity": 4.5, "part_of_the_mean_Hall_coefficient_1e-10_m3_C": 0.989}, {"percent_of_the_conductivity": 6.6, "part_of_the_mean_Hall_coefficient_1e-10_m3_C": 1.22}, {"percent_of_the_conductivity": 15.7, "part_of_the_mean_Hall_coefficient_1e-10_m3_C": 2.11}, {"percent_of_the_conductivity": 17.0, "part_of_the_mean_Hall_coefficient_1e-10_m3_C": 1.95}, {"percent_of_the_conductivity": 29.0, "part_of_the_mean_Hall_coefficient_1e-10_m3_C": -0.066}, {"percent_of_the_conductivity": 21.4, "part_of_the_mean_Hall_coefficient_1e-10_m3_C": -2.73}]}, "magnetoresistance": {"about": "The rise of the resistivity in a field, in % and to no finer than 0.001, for equal paths. It depends only on the field times the path. A mean is over fields and currents along x, y and z. These values have no lab check.", "transverse_mean": {"r²SCAN": {"100 T nm": 2.6, "1000 T nm": 59.0}, "PBEsol": {"100 T nm": 2.6, "1000 T nm": 47.0}, "LAK": {"100 T nm": 3.5, "1000 T nm": 81.0}, "r²SCAN with spin–orbit coupling": {"100 T nm": 1.4, "1000 T nm": 50.0}}, "longitudinal_mean": {"r²SCAN": {"100 T nm": 1.2, "1000 T nm": 13.0}, "PBEsol": {"100 T nm": 1.2, "1000 T nm": 13.0}, "LAK": {"100 T nm": 1.6, "1000 T nm": 13.0}, "r²SCAN with spin–orbit coupling": {"100 T nm": 0.51, "1000 T nm": 8.7}}}, "Fermi_surface": {"r²SCAN": {"rho_lambda_1e-16_ohm_m2": 22.9, "mean_speed_1e5_m_s": 1.67, "ballistic_conductance_1e15_S_m2": {"(001)": 0.332, "(110)": 0.321, "(111)": 0.326}}, "PBEsol": {"rho_lambda_1e-16_ohm_m2": 17.1, "mean_speed_1e5_m_s": 1.9, "ballistic_conductance_1e15_S_m2": {"(001)": 0.443, "(110)": 0.431, "(111)": 0.437}}, "LAK": {"rho_lambda_1e-16_ohm_m2": 40.0, "mean_speed_1e5_m_s": 1.41, "ballistic_conductance_1e15_S_m2": {"(001)": 0.191, "(110)": 0.183, "(111)": 0.188}}, "r²SCAN with spin–orbit coupling": {"rho_lambda_1e-16_ohm_m2": 27.4, "mean_speed_1e5_m_s": 1.53, "ballistic_conductance_1e15_S_m2": {"(001)": 0.278, "(110)": 0.267, "(111)": 0.27}}}, "at_0_K": {"Hall_coefficient_1e-10_m3_C": {"r²SCAN": {"equal_mean_free_paths": 2.7, "equal_relaxation_times": 5.48}, "HSE06": "It has a gap, or at least no Fermi surface that could be resolved at 0 K."}, "largest_change_of_a_component_with_finer_meshes_and_sheets_in_r²SCAN": {"equal_mean_free_paths": {"1e-10_m3_C": 0.007, "percent_of_the_largest_component": 0.3}, "equal_relaxation_times": {"1e-10_m3_C": 0.009, "percent_of_the_largest_component": 0.2}}}, "copper_calculated_likewise": {"Hall_coefficient_at_295_K_1e-10_m3_C": {"with_the_phonons'_scattering": {"r²SCAN": -0.399, "PBEsol": -0.389, "RPBE": -0.477}, "equal_mean_free_paths": {"r²SCAN": -0.357, "PBEsol": -0.358, "LAK": -0.35, "HSE06": -0.375}, "equal_relaxation_times": {"r²SCAN": -0.452, "PBEsol": -0.453, "LAK": -0.444, "HSE06": -0.472}}, "transverse_magnetoresistance_at_100_T_nm_percent": {"r²SCAN": 0.027, "PBEsol": 0.027, "LAK": 0.027, "HSE06": 0.028}}, "structure_in_r²SCAN": {"conventional_cell": {"lengths_A": [12.4084, 12.4084, 12.4084], "angles_deg": [90.0, 90.0, 90.0]}, "primitive_vectors_A": [[0.0, 6.2042, 6.2042], [6.2042, 0.0, 6.2042], [6.2042, 6.2042, 0.0]], "fractional_sites": [["Hf", 0.625, 0.625, 0.625], ["Hf", 0.625, 0.625, 0.125], ["Hf", 0.625, 0.125, 0.625], ["Hf", 0.125, 0.625, 0.625], ["Hf", 0.4361, 0.0639, 0.0639], ["Hf", 0.0639, 0.4361, 0.4361], ["Hf", 0.0639, 0.4361, 0.0639], ["Hf", 0.4361, 0.0639, 0.4361], ["Hf", 0.0639, 0.0639, 0.4361], ["Hf", 0.4361, 0.4361, 0.0639], ["Hf", 0.8139, 0.1861, 0.8139], ["Hf", 0.1861, 0.8139, 0.1861], ["Hf", 0.1861, 0.8139, 0.8139], ["Hf", 0.8139, 0.1861, 0.1861], ["Hf", 0.1861, 0.1861, 0.8139], ["Hf", 0.8139, 0.8139, 0.1861], ["Pd", 0.8443, 0.8443, 0.8443], ["Pd", 0.8443, 0.8443, 0.467], ["Pd", 0.8443, 0.467, 0.8443], ["Pd", 0.467, 0.8443, 0.8443], ["Pd", 0.4057, 0.4057, 0.783], ["Pd", 0.4057, 0.4057, 0.4057], ["Pd", 0.4057, 0.783, 0.4057], ["Pd", 0.783, 0.4057, 0.4057]]}, "notes_on_the_results": {"doubts": ["It has a gap, or nearly one, in HSE06, so it may be no metal. A hybrid's coarse mesh can open a false gap."]}, "run_times": ["r²SCAN relaxation of the crystal, with a search for lower electronic states, in our DFT code (24 atoms): 177 s on 32 vCPUs (AMD EPYC).", "r²SCAN Fermi sheets at 295 K, with their orbits in a magnetic field, in our DFT code, in which at least one calculation stopped for want of memory: 203 s on 16 vCPUs (AMD EPYC 9755).", "r²SCAN Fermi sheets at 295 K, with their orbits in a magnetic field, in our DFT code (24 atoms): 129 s on 16 vCPUs (Intel Xeon).", "r²SCAN Fermi sheets at 0 K, with their orbits in a magnetic field, in our DFT code, 2 runs (24 atoms): 88 to 132 s each on 16 vCPUs (AMD EPYC 9755, Intel Xeon).", "PBEsol Fermi sheets at 295 K, with their orbits in a magnetic field, in our DFT code, in which at least one calculation stopped for want of memory: 385 s on 16 vCPUs (Intel Xeon).", "PBEsol Fermi sheets at 295 K, with their orbits in a magnetic field, in our DFT code (24 atoms): 55 s on 16 vCPUs (AMD EPYC).", "LAK Fermi sheets at 295 K, with their orbits in a magnetic field, in our DFT code, in which at least one calculation stopped for want of memory: 117 s on 16 vCPUs (AMD EPYC).", "LAK Fermi sheets at 295 K, with their orbits in a magnetic field, in our DFT code (24 atoms): 104 s on 16 vCPUs (Intel Xeon).", "HSE06 Fermi sheets at 295 K, with their orbits in a magnetic field, in our DFT code (24 atoms): 480 s on 16 vCPUs (AMD EPYC).", "HSE06 Fermi sheets at 0 K, with their orbits in a magnetic field, in our DFT code (24 atoms): 781 s on 16 vCPUs (AMD EPYC 9755).", "r²SCAN with spin–orbit coupling Fermi sheets at 295 K, with their orbits in a magnetic field, in our DFT code, in which at least one calculation stopped for want of memory: 771 s on 16 vCPUs (Intel Xeon).", "r²SCAN with spin–orbit coupling Fermi sheets at 295 K, with their orbits in a magnetic field, in our DFT code (24 atoms): 259 s on 16 vCPUs (AMD EPYC).", "r²SCAN Fermi sheets at 295 K, for the sum over their triangles, in our DFT code (24 atoms): 398 s on 16 vCPUs (AMD EPYC 9755).", "PBEsol Fermi sheets at 295 K, for the sum over their triangles, in our DFT code (24 atoms): 83 s on 16 vCPUs (AMD EPYC).", "LAK Fermi sheets at 295 K, for the sum over their triangles, in our DFT code, 2 runs (24 atoms): 274 to 350 s each on 16 vCPUs (AMD EPYC, Intel Xeon).", "r²SCAN with spin–orbit coupling Fermi sheets at 295 K, for the sum over their triangles, in our DFT code, in which at least one calculation stopped for want of memory: 192 s on 16 vCPUs (AMD EPYC).", "r²SCAN with spin–orbit coupling Fermi sheets at 295 K, for the sum over their triangles, in our DFT code (24 atoms): 122 s on 32 vCPUs (AMD EPYC)."]}